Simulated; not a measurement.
{"formula": "Pa2OsSi2", "space_group": "Immm", "property": "Bader charges", "method": {"name": "r²SCAN, with Bader's analysis of the density", "program": "our DFT code", "known_error": "In our tests on over 100 crystals, our DFT code's and VASP's mean charges of an element differed by 0.01 e in the median, and by about 0.3 e at most, in perchlorates, where our DFT code's match a calculation with all the electrons."}, "notes": ["A Bader charge is not an oxidation state: in a salt it's usually smaller, and in an alloy it also counts how the atoms share the space.", "Our own script averages the atoms' charges, and gives any maximum of the density on a bond between two like atoms of a non-metal or metalloid to those atoms.", "Electrons between the atoms, as in an electride, count as an atom's unless the density has a maximum there.", "The values leave out spin–orbit coupling.", "The remaining notes are on the crystal's structure and ground state.", "Few compounds of Pa have been made, so a missing competing phase is likelier than usual.", "DFT can miss strong correlation in the 5f bands of protactinium, so the real states at the Fermi level may be quite different."], "structure": {"cell": {"a": 3.733, "b": 5.717, "c": 8.816}, "sites": [["Pa", "4i", 0, 0, 0.2742], ["Os", "2b", 0, 0.5, 0.5], ["Si", "4g", 0, 0.2883, 0]], "relaxed_in": "r²SCAN", "starting_structure": "a calculated one from the Open Quantum Materials Database"}, "values": {"mean_charges_e": {"Pa": 1.29, "Os": -1.41, "Si": -0.59}, "mean_basin_volumes_Å3": {"Pa": 20.7, "Os": 21.4, "Si": 15.6}}, "ground_state": {"method": "r²SCAN", "program": "our DFT code", "energy_above_hull_meV_per_atom": 0, "magnetic_order": "none"}, "run_times": {"this_property": ["Our DFT code, r²SCAN single point with Bader charges (5 atoms, 1,080 k-points): 37 s on 4 vCPUs (Intel Xeon)."]}}